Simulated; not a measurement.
{"formula": "Mg4Au3Bi", "space_group": "R-3m", "property": "electric field gradients and quadrupole couplings", "method": {"name": "r²SCAN", "program": "dft", "known_error": "These runs use's own PAW data, which differ from the ground state's."}, "notes": ["Spin–orbit coupling is left out, which can move the gradients at and beside Au and Bi. In our tests it moved some heavy elements' by next to nothing, and Bi's in Bi₂Se₃ by over half."], "structure": {"cell": {"a": 4.651, "c": 25.762}, "sites": [["Mg", "6c", 0, 0, 0.1096], ["Mg", "6c", 0, 0, 0.3722], ["Au", "3a", 0, 0, 0], ["Au", "6c", 0, 0, 0.2662], ["Bi", "3b", 0, 0, 0.5]], "relaxed_in": "r²SCAN", "starting_structure": "a calculated one from the Alexandria database"}, "values": {"sites": {"Mg1": {"Vzz_1e21_V_per_m2": 0.14, "asymmetry": 0.0, "isotope": "25Mg", "quadrupole_coupling_size_MHz": 0.667, "highest_NQR_line_MHz": 0.2}, "Mg2": {"Vzz_1e21_V_per_m2": 0.85, "asymmetry": 0.0, "isotope": "25Mg", "quadrupole_coupling_size_MHz": 4.07, "highest_NQR_line_MHz": 1.22}, "Au1": {"Vzz_1e21_V_per_m2": -3.65, "asymmetry": 0.0, "isotope": "197Au", "quadrupole_coupling_size_MHz": 48.3, "highest_NQR_line_MHz": 24.2}, "Au2": {"Vzz_1e21_V_per_m2": 11.3, "asymmetry": 0.0, "isotope": "197Au", "quadrupole_coupling_size_MHz": 149, "highest_NQR_line_MHz": 74.6}, "Bi": {"Vzz_1e21_V_per_m2": 35.7, "asymmetry": 0.0, "Vzz_axis": "along c (towards a neighbouring Mg)", "isotope": "209Bi", "quadrupole_coupling_size_MHz": 364, "highest_NQR_line_MHz": 60.7}}}, "ground_state": {"method": "r²SCAN", "program": "dft", "energy_above_hull_meV_per_atom": 69, "magnetic_order": "none"}, "notes_on_the_results": {"notes": ["The gradients are for atoms at rest. Vzz is the tensor's principal value of largest size. A coupling is the size of eQVzz/h, for the isotope's tabulated quadrupole moment Q (Stone, IAEA, INDC(NDS)-0833, 2021, and for Bi arXiv:2503.19488). A site's number counts its element's sites in the structure's order.", "By Löwdin's projections in the DFT code, Bi's p orbital along the axis of Vzz holds 1.45 electrons, and the two across it 1.57 each on average. These counts move charge from anions to cations, so they compare only between sites with like neighbours, and to about 0.03 electron. In our tests an imbalance of under 0.2 electron followed the gradient poorly.", "The gradient at Au1 and Au2 is less sure than the known error says. Those of linear gold(I) were 11 to 38% too small, and those of square-planar gold(III) up to 1.9 mm/s off, most of all where the measured one is near zero.", "At Mg1, Mg2, Au1 and Au2, a coarser mesh of k-points may change the gradient by up to a quarter, or by 0.04 × 10²¹ V/m² where it is small."]}, "run_times": {"this_property": ["r²SCAN single point with electric field gradients (8 atoms, 2,916 k-points): 3.0 min on 4 vCPUs (Intel Xeon).", "r²SCAN single point with electric field gradients on a coarser k-mesh as a check (8 atoms, 1,372 k-points): 66 s on 4 vCPUs (Intel Xeon).", "r²SCAN single point (8 atoms, 578 k-points): 30 s on 4 vCPUs (Intel Xeon).", "Together these used 18 vCPU-minutes."]}}